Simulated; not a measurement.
{"formula": "Rb4Ge3B6O17", "space_group": "Cc", "property": "Bader charges", "method": {"name": "r²SCAN, with Bader's analysis of the density", "program": "our DFT code", "known_error": "In our tests on over 100 crystals, our DFT code's and VASP's mean charges of an element differed by 0.01 e in the median, and by about 0.3 e at most, in perchlorates, where our DFT code's match a calculation with all the electrons."}, "notes": ["Sites are numbered by element in the order of the structure's list, and are given only where an element's atoms differ by 0.05 e or more.", "A Bader charge is not an oxidation state: in a salt it's usually smaller, and in an alloy it also counts how the atoms share the space.", "Our own script averages the atoms' charges, and gives any maximum of the density on a bond between two like atoms of a non-metal or metalloid to those atoms.", "The remaining notes are on the crystal's structure and ground state.", "The gap in r²SCAN is typically 20 to 30% too narrow, by our tests."], "structure": {"cell": {"a": 11.859, "b": 6.967, "c": 20.259, "beta": 103.81}, "sites": [["Rb", "4a", 0, 0.1672, 0], ["Rb", "4a", 0.0909, 0.2667, 0.1846], ["Rb", "4a", 0.2912, 0.2555, 0.7386], ["Rb", "4a", 0.3025, 0.2418, 0.9224], ["Ge", "4a", 0.1242, 0.2726, 0.3823], ["Ge", "4a", 0.1853, 0.3453, 0.541], ["Ge", "4a", 0.4714, 0.2763, 0.2129], ["B", "4a", 0.0281, 0.0949, 0.8427], ["B", "4a", 0.2906, 0.3164, 0.1003], ["B", "4a", 0.3223, 0.3064, 0.3345], ["B", "4a", 0.3296, 0.025, 0.5858], ["B", "4a", 0.4698, 0.0677, 0.3283], ["B", "4a", 0.4785, 0.2234, 0.0805], ["O", "4a", 0.0428, 0.0549, 0.773], ["O", "4a", 0.0487, 0.2431, 0.531], ["O", "4a", 0.0515, 0.2466, 0.6507], ["O", "4a", 0.0521, 0.292, 0.8634], ["O", "4a", 0.1075, 0.0271, 0.3918], ["O", "4a", 0.1847, 0.4254, 0.0732], ["O", "4a", 0.2066, 0.3589, 0.3264], ["O", "4a", 0.2161, 0.3501, 0.4599], ["O", "4a", 0.2518, 0.1101, 0.094], ["O", "4a", 0.3045, 0.2192, 0.591], ["O", "4a", 0.3314, 0.3612, 0.1745], ["O", "4a", 0.349, 0.1178, 0.3324], ["O", "4a", 0.3798, 0.3508, 0.0642], ["O", "4a", 0.4025, 0.4504, 0.3429], ["O", "4a", 0.4364, 0.0175, 0.0758], ["O", "4a", 0.4695, 0.0543, 0.254], ["O", "4a", 0.4884, 0.1241, 0.8579]], "relaxed_in": "r²SCAN", "starting_structure": "a calculated one from the Materials Project"}, "values": {"mean_charges_e": {"Rb": 0.9, "Ge": 2.49, "B": 2.42, "O": -1.51}, "charges_of_unlike_sites_e": {"Ge1": 2.51, "Ge2": 2.52, "Ge3": 2.44, "O1": -1.45, "O2": -1.43, "O3": -1.45, "O4": -1.65, "O5": -1.43, "O6": -1.44, "O7": -1.48, "O8": -1.32, "O9": -1.63, "O10": -1.48, "O11": -1.44, "O12": -1.63, "O13": -1.65, "O14": -1.63, "O15": -1.63, "O16": -1.44, "O17": -1.43}, "mean_basin_volumes_Å3": {"Rb": 26.8, "Ge": 7.8, "B": 1.3, "O": 15.7}}, "ground_state": {"method": "r²SCAN", "program": "our DFT code", "energy_above_hull_meV_per_atom": 0, "magnetic_order": "none"}, "run_times": {"this_property": ["Our DFT code, r²SCAN single point with Bader charges (60 atoms, 60 k-points): 82 s on 16 vCPUs (AMD EPYC)."]}}